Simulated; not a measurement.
{"formula": "CaRhPdGe2", "space_group": "I-4m2", "property": "relaxed structure and formation energy", "method": {"name": "r²SCAN", "program": "dft", "known_error": "On alloys and other crystals with few anions or none in our tests, it missed measured formation enthalpies by 0.05 eV per atom and volumes by 1.5% on average. Its competing phases and elements may have used any of our builds. Put on one zero, their energies agreed within 0.13 meV per atom in nine of ten, but about one magnetic run in fifty ended in another state."}, "notes": ["A learned potential took the relaxation's first steps, and DFT finished it. No distortion of lower symmetry was looked for, except any that an order of spins or orbitals brings, so the crystal may be unstable against one.", "The hull is built from a list of measured and predicted phases of these elements, in the same method. Most of those were relaxed by a learned potential and then loosely by DFT, which in a few left the potential's cell as it was.", "In our tests the cohesive energies of 22 transition metals missed by 0.4 eV per atom on average, and a compound carries its elements' errors in proportion.", "The states at the Fermi level are averaged over about 0.1 eV.", "Our list of phases has no other structure of this formula, so none was compared."], "structure": {"cell": {"a": 4.178, "c": 10.411}, "sites": [["Ca", "2a", 0, 0, 0], ["Rh", "2c", 0, 0.5, 0.25], ["Pd", "2d", 0, 0.5, 0.75], ["Ge", "4e", 0, 0, 0.3773]], "relaxed_in": "r²SCAN", "before_relaxation": {"source": "a calculated one from the Alexandria database", "space_group": "I-4m2", "cell": {"a": 4.199, "c": 10.549}, "sites": [["Ca", "2a", 0, 0, 0], ["Rh", "2c", 0, 0.5, 0.25], ["Pd", "2d", 0, 0.5, 0.75], ["Ge", "4e", 0, 0, 0.3784]]}}, "values": {"formation_energy_eV_per_atom": -0.767, "energy_above_hull_meV_per_atom": 31, "cohesive_energy_eV_per_atom": 4.64, "band_gap_eV": 0.0, "states_at_fermi_level_per_eV_per_atom": 0.53, "unenhanced_sommerfeld_coefficient_mJ_per_K2_per_mol_of_atoms": 1.24, "density_g_per_cm3": 7.21, "volume_Å3_per_atom": 18.17, "magnetic_order": "none", "dimensions_of_bonding": 3, "is_polar": false, "nearest_neighbours_Å": {"Pd–Ge": 2.47, "Rh–Ge": 2.47, "Ca–Ge": 3.22}, "neighbours": {"Ca": "8 Ge at 3.22 Å, 4 Rh at 3.34 Å and 4 Pd at 3.34 Å", "Rh": "4 Ge at 2.47 Å, 4 Pd at 2.95 Å and 4 Ca at 3.34 Å", "Pd": "4 Ge at 2.47 Å, 4 Rh at 2.95 Å and 4 Ca at 3.34 Å", "Ge": "2 Rh at 2.47 Å, 2 Pd at 2.47 Å, 1 Ge at 2.55 Å and 4 Ca at 3.22 Å"}, "lowest_mixture_of_other_formulas": [{"formula": "CaPd2Ge2", "space_group": "I4/mmm", "share_of_atoms": 0.5, "formation_energy_eV_per_atom": -0.729, "structure_is_from": "the Materials Project"}, {"formula": "CaRh2Ge2", "space_group": "I4/mmm", "share_of_atoms": 0.5, "formation_energy_eV_per_atom": -0.867, "structure_is_from": "the Materials Project"}], "energy_above_that_mixture_meV_per_atom": 31}, "notes_on_the_results": {"notes": ["The formation energy is relative to fcc Ca, fcc Rh, fcc Pd (ferromagnetic in r²SCAN, unlike the real metal; the moments lower that metal by about 10 meV per Pd atom) and diamond Ge.", "No lower state came from starting with parallel or opposed spins."]}, "run_times": {"relaxation_and_ground_state": ["The learned potential PET-MAD, first guess at the structure, which DFT may not use (5 atoms): 12 s on 4 vCPUs (AMD EPYC).", "r²SCAN single point, 10 runs: from 7 s (5 atoms, 392 k-points, light settings) to 33 s (10 atoms, 200 k-points, spin-polarised, light settings) on 4 vCPUs (AMD EPYC), summing to 2.4 min.", "r²SCAN single point (10 atoms, 288 k-points, spin-polarised, light settings): 20 s on 16 vCPUs (AMD EPYC).", "r²SCAN relaxation (5 atoms, 400 k-points, 5 steps): 15 s on 4 vCPUs (AMD EPYC).", "r²SCAN single point with band energies (5 atoms, 512 k-points, bands at 210 k-points): 23 s on 4 vCPUs (AMD EPYC).", "Together these used 18 vCPU-minutes."]}}